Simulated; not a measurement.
{"formula": "InBr", "space_group": "I4_1/amd", "property": "spin–orbit splittings at the band edges", "method": {"name": "r²SCAN with spin–orbit coupling", "program": "dft", "known_error": "In our tests on 11 semiconductors with no atom heavier than tellurium, r²SCAN's split-off energies were typically 5% under the measured ones (in Carrier and Wei, arXiv:cond-mat/0403409), while its gaps are usually too narrow, and its spin splittings have had only one test against measurement (Sakano et al., arXiv:1205.3005)."}, "notes": ["The bands, and so the gap, were made self-consistent with spin–orbit coupling, with no atom moved.", "The crystal has an inversion, which with time reversal keeps every level twofold, so no band's spins are split.", "Coordinates of k are in the reciprocal axes of the conventional cell.", "The remaining notes are on the crystal's structure and ground state.", "The gap of a halide in r²SCAN+rVV10 is typically 25 to 35% too narrow, by our tests."], "values": {"r²SCAN_gap_without_the_coupling_eV": 1.15, "r²SCAN_gap_with_the_coupling_eV": 1.13, "valence_top_at": "near k = (0.49, 0, 0)", "conduction_bottom_at": "near k = (0.36, 0, 0.98)", "valence_spin_splitting_meV": 0, "valence_spin_splitting_coefficient_α_eV_Å": 0, "conduction_spin_splitting_meV": 0, "conduction_spin_splitting_coefficient_α_eV_Å": 0}, "measured": ["Measured on InBr (Cmcm): band gap 2.13 eV (single crystal, 2 K, wavelength-modulated absorption).", "Measured on InBr (Cmcm): band gap 2.13 eV (an indirect exciton gap, at 2 K, by wavelength-modulated absorption, on a single crystal)."], "structure": {"origin_choice": 2, "cell": {"a": 4.516, "c": 24.469}, "sites": [["In", "8e", 0, 0.25, 0.0523], ["Br", "8e", 0, 0.25, 0.1742]], "relaxed_in": "r²SCAN+rVV10", "starting_structure": "a calculated one from the Alexandria database"}, "ground_state": {"method": "r²SCAN+rVV10", "program": "dft", "energy_above_hull_meV_per_atom": 0, "magnetic_order": "none"}, "notes_on_the_results": {"notes": ["Without the coupling, neither edge is a threefold level that lies clear of the other bands, so no split-off energy is given.", "The remaining notes are on the crystal's structure and ground state.", "The crystal's relaxation began in space group C2/c with 8 atoms in the primitive cell, and ended within 0.03 Å of the higher symmetry of space group I4_1/amd."]}, "run_times": {"this_property": ["r²SCAN single point, 2 runs (8 atoms): 5 s (48 k-points) and 26 s (147 k-points) on 4 vCPUs (Intel Xeon).", "r²SCAN single point with band energies (8 atoms, 48 k-points, bands at 106 k-points): 7 s on 16 vCPUs (Intel Xeon).", "r²SCAN single point with band energies, 3 runs (8 atoms, 48 k-points): from 15 s (bands at 15 k-points) to 27 s (bands at 66 k-points) on 4 vCPUs (Intel Xeon), summing to 62 s.", "r²SCAN+SOC single point with band energies (8 atoms, 48 k-points, with a search for the band edges over many further k-points): 16 s on 16 vCPUs (Intel Xeon).", "Together these used 12 vCPU-minutes."]}}